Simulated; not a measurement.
{"formula": "WO3", "space_group": "P6/mmm", "property": "thermal expansion", "method": {"name": "harmonic phonons by finite displacements in r²SCAN", "program": "Our DFT code for the forces and phonopy 4.13 for the interpolation, with our own scripts for the force constants and sums", "known_error": "In our tests of r²SCAN, 11 of 136 crystals with a measured structure had an imaginary mode, and in 7 crystals whose lowest mode was at 20i to 73i cm⁻¹, VASP's lay within 9 cm⁻¹ of it."}, "notes": ["The values leave out spin–orbit coupling."], "caution": "The crystal's structure or ground state is in some doubt; see the notes after the results.", "values": {"mean_linear_expansion_at_300_K_1e-6_per_K": null}, "structure": {"cell": {"a": 7.381, "c": 3.797}, "sites": [["W", "3f", 0.5, 0, 0], ["O", "3g", 0.5, 0, 0.5], ["O", "6l", 0.2142, 0.4284, 0]], "relaxed_in": "r²SCAN", "starting_structure": "a calculated one from the Materials Project"}, "ground_state": {"method": "r²SCAN", "program": "our DFT code", "energy_above_hull_meV_per_atom": 48, "magnetic_order": "none"}, "notes_on_the_results": {"notes": ["No expansion was calculated, since the quasi-harmonic approximation needs every phonon to be real.", "There are imaginary modes at 6 of the 6 wavevectors that were calculated. The lowest calculated mode is 308i cm⁻¹ at Γ. It has 79% of its kinetic energy on O and 21% on W, and moves the atoms mostly along c. O moves furthest. So the crystal would distort at 0 K.", "The remaining notes are on the crystal's structure and ground state.", "The crystal lies 48 meV per atom above another structure of this formula, a measured one (COD 2106293) in space group P-1.", "At its size, the gap in r²SCAN is typically 20 to 40% too narrow, by our tests, and can be under half the real one."]}, "run_times": {"this_property": ["Our DFT code, r²SCAN single point (12 atoms, 432 k-points): 13 s on 4 vCPUs (AMD EPYC).", "Our DFT code, r²SCAN single point, 30 runs: from 15 s (12 atoms, 432 k-points) to 1.8 min (48 atoms, 108 k-points) on 16 vCPUs, summing to 23 min.", "Our DFT code, r²SCAN DFPT permittivity and Born charges with their ground state (12 atoms, 112 k-points, 396-point k-mesh for the density and further k-points of its own for the field's response): 30 s on 16 vCPUs (AMD EPYC).", "phonopy, phonon spectrum and thermal properties from given force constants (12 atoms): 5 s on 4 vCPUs (Intel Xeon).", "phonopy, phonon density of states from given force constants (12 atoms): 4 s on 4 vCPUs (Intel Xeon).", "Together these used 6.3 vCPU-hours."]}}